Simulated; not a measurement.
{"formula": "C12H11I2N2ORh", "space_group": "P-1", "property": "electric field gradients and quadrupole couplings", "method": {"name": "r²SCAN+rVV10", "program": "dft", "known_error": "In our tests on 74 crystals, 83 quadrupole couplings of various elements lay typically 10% from the measured ones, and within 25% four times in five, though small ones can be far off."}, "notes": ["The gradients are for atoms at rest. Vzz is the tensor's principal value of largest size. A coupling is the size of eQVzz/h, for the isotope's tabulated quadrupole moment Q (Stone, IAEA, INDC(NDS)-0833, 2021). A site's number counts its element's sites in the structure's order.", "Spin–orbit coupling is left out, which can move the gradients at and beside I. In our tests it moved some heavy elements' by next to nothing, and Bi's in Bi₂Se₃ by over half.", "Our tests had no ²H, and no ¹⁴N in a molecule. Where water or a CH₃, NH₃ or NH₄ group turns, a measured coupling is an average, and can be far smaller.", "The remaining notes are on the crystal's structure and ground state.", "In a crystal of molecules, the gap in r²SCAN+rVV10 was typically 35 to 45% narrower than by G₀W₀ in our tests.", "With spin–orbit coupling a gap in r²SCAN+rVV10 is usually too narrow, so it needn't be nearer the real one than the gap without."], "caution": "Some of these results are doubtful; see the notes after them.", "structure": {"cell": {"a": 6.939, "b": 8.391, "c": 13.404, "alpha": 73.81, "beta": 82.06, "gamma": 75.06}, "sites": [["N", "2i", 0.1052, 0.2327, 0.1567], ["N", "2i", 0.1628, 0.8031, 0.6845], ["H", "2i", 0.0156, 0.3534, 0.8407], ["H", "2i", 0.1766, 0.0827, 0.4103], ["H", "2i", 0.238, 0.6597, 0.0098], ["H", "2i", 0.2702, 0.3736, 0.7427], ["H", "2i", 0.3595, 0.9081, 0.377], ["H", "2i", 0.3075, 0.1217, 0.0534], ["H", "2i", 0.3193, 0.9631, 0.5807], ["H", "2i", 0.3497, 0.1188, 0.2977], ["H", "2i", 0.4, 0.3899, 0.954], ["H", "2i", 0.4212, 0.2734, 0.4711], ["H", "2i", 0.4491, 0.5733, 0.3894], ["Rh", "2i", 0.051, 0.012, 0.2563], ["C", "2i", 0.0111, 0.3774, 0.1861], ["C", "2i", 0.0599, 0.5318, 0.1351], ["C", "2i", 0.1472, 0.6409, 0.7307], ["C", "2i", 0.202, 0.5388, 0.0514], ["C", "2i", 0.239, 0.8594, 0.199], ["C", "2i", 0.2407, 0.2395, 0.0754], ["C", "2i", 0.2617, 0.0321, 0.3468], ["C", "2i", 0.2914, 0.3909, 0.0202], ["C", "2i", 0.2837, 0.5026, 0.7046], ["C", "2i", 0.3138, 0.8308, 0.6137], ["C", "2i", 0.4402, 0.5322, 0.631], ["C", "2i", 0.4563, 0.6986, 0.5853], ["O", "2i", 0.3556, 0.7632, 0.1632], ["I", "2i", 0.0092, 0.264, 0.5944], ["I", "2i", 0.2472, 0.9962, 0.8646]], "relaxed_in": "r²SCAN+rVV10", "starting_structure": "a measured one from the Crystallography Open Database"}, "values": {"sites": {"N1": {"Vzz_1e21_V_per_m2": -3.62, "asymmetry": 0.21, "isotope": "14N", "quadrupole_coupling_size_MHz": 1.79, "highest_NQR_line_MHz": 1.44}, "N2": {"Vzz_1e21_V_per_m2": -4.82, "asymmetry": 0.08, "isotope": "14N", "quadrupole_coupling_size_MHz": 2.38, "highest_NQR_line_MHz": 1.83}, "H1": {"Vzz_1e21_V_per_m2": 2.75, "asymmetry": 0.07, "isotope": "2H", "quadrupole_coupling_size_MHz": 0.19, "highest_NQR_line_MHz": 0.146}, "H2": {"Vzz_1e21_V_per_m2": 2.81, "asymmetry": 0.01, "isotope": "2H", "quadrupole_coupling_size_MHz": 0.194, "highest_NQR_line_MHz": 0.146}, "H3": {"Vzz_1e21_V_per_m2": 2.7, "asymmetry": 0.04, "isotope": "2H", "quadrupole_coupling_size_MHz": 0.187, "highest_NQR_line_MHz": 0.142}, "H4": {"Vzz_1e21_V_per_m2": 2.77, "asymmetry": 0.08, "isotope": "2H", "quadrupole_coupling_size_MHz": 0.192, "highest_NQR_line_MHz": 0.148}, "H5": {"Vzz_1e21_V_per_m2": 2.91, "asymmetry": 0.02, "isotope": "2H", "quadrupole_coupling_size_MHz": 0.201, "highest_NQR_line_MHz": 0.152}, "H6": {"Vzz_1e21_V_per_m2": 2.82, "asymmetry": 0.1, "isotope": "2H", "quadrupole_coupling_size_MHz": 0.195, "highest_NQR_line_MHz": 0.151}, "H7": {"Vzz_1e21_V_per_m2": 2.78, "asymmetry": 0.08, "isotope": "2H", "quadrupole_coupling_size_MHz": 0.192, "highest_NQR_line_MHz": 0.148}, "H8": {"Vzz_1e21_V_per_m2": 2.84, "asymmetry": 0.02, "isotope": "2H", "quadrupole_coupling_size_MHz": 0.196, "highest_NQR_line_MHz": 0.148}, "H9": {"Vzz_1e21_V_per_m2": 2.86, "asymmetry": 0.05, "isotope": "2H", "quadrupole_coupling_size_MHz": 0.198, "highest_NQR_line_MHz": 0.151}, "H10": {"Vzz_1e21_V_per_m2": 2.79, "asymmetry": 0.06, "isotope": "2H", "quadrupole_coupling_size_MHz": 0.193, "highest_NQR_line_MHz": 0.148}, "H11": {"Vzz_1e21_V_per_m2": 2.8, "asymmetry": 0.04, "isotope": "2H", "quadrupole_coupling_size_MHz": 0.193, "highest_NQR_line_MHz": 0.147}, "Rh": {"Vzz_1e21_V_per_m2": 6.76, "asymmetry": 0.1}, "C1": {"Vzz_1e21_V_per_m2": -2.39, "asymmetry": 0.62}, "C2": {"Vzz_1e21_V_per_m2": 3.17, "asymmetry": 0.24}, "C3": {"Vzz_1e21_V_per_m2": -2.28, "asymmetry": 0.75}, "C4": {"Vzz_1e21_V_per_m2": 3.98, "asymmetry": 0.09}, "C5": {"Vzz_1e21_V_per_m2": -6.59, "asymmetry": 0.04}, "C6": {"Vzz_1e21_V_per_m2": -3.07, "asymmetry": 0.91}, "C7": {"Vzz_1e21_V_per_m2": 2.02, "asymmetry": 0.11}, "C8": {"Vzz_1e21_V_per_m2": 3.11, "asymmetry": 0.12}, "C9": {"Vzz_1e21_V_per_m2": 3.21, "asymmetry": 0.22}, "C10": {"Vzz_1e21_V_per_m2": 3.04, "asymmetry": 0.98}, "C11": {"Vzz_1e21_V_per_m2": 3.93, "asymmetry": 0.02}, "C12": {"Vzz_1e21_V_per_m2": 3.15, "asymmetry": 0.09}, "O": {"Vzz_1e21_V_per_m2": -0.97, "asymmetry": 0.57, "isotope": "17O", "quadrupole_coupling_size_MHz": 0.601, "highest_NQR_line_MHz": 0.171}, "I1": {"Vzz_1e21_V_per_m2": 65.8, "asymmetry": 0.11, "Vzz_axis": "towards a neighbouring Rh", "isotope": "127I", "quadrupole_coupling_size_MHz": 1095, "highest_NQR_line_MHz": 328}, "I2": {"Vzz_1e21_V_per_m2": 42.4, "asymmetry": 0.11, "Vzz_axis": "towards a neighbouring Rh", "isotope": "127I", "quadrupole_coupling_size_MHz": 706, "highest_NQR_line_MHz": 211}}}, "ground_state": {"method": "r²SCAN+rVV10", "program": "dft", "energy_above_hull_meV_per_atom": 212, "magnetic_order": "none"}, "notes_on_the_results": {"notes": ["By Löwdin's projections, I1's p orbital along the axis of Vzz holds 1.49 electrons, and the two across it 1.94 each on average; I2's p orbital along the axis of Vzz holds 1.66 electrons, and the two across it 1.94 each on average. These counts move charge from anions to cations, so they compare only between sites with like neighbours, and to about 0.03 electron. In our tests such counts followed large changes of a gradient, but not always those of about 10%.", "Where the asymmetry is near 1, Vzz's sign and axis say little."]}, "run_times": {"this_property": ["r²SCAN+rVV10 single point with electric field gradients (58 atoms, 72 k-points): 54 s on 16 vCPUs (Intel Xeon).", "r²SCAN+rVV10 single point (58 atoms, 72 k-points): 2.2 min on 16 vCPUs (Intel Xeon).", "Together these used 50 vCPU-minutes."]}}